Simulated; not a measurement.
{"subject": "Diffusion of As along the coincidence interface of Rh(111) with O-terminated α-quartz SiO2(0001)", "series": ["Solutes and the host's own atoms diffusing along the coincidence interface of Rh(111) with O-terminated α-quartz SiO2(0001), in which the moving element changes", "Diffusion of As along interfaces of Rh (fcc), in which the liner or cap changes"], "method": "Plane-wave PAW r²SCAN, at a cutoff of 540 eV, with no spin–orbit coupling, zero-point energy, tunnelling or entropy. The periodic cell has 160 sites and one defect, 9.7 Å from its images. Its size is fixed, as are the atoms at its second interface, 14.8 Å away through the Rh and 11.1 Å on the other side. The perfect crystal's cell has 108 sites, and meshes that are about as dense. A learned potential proposed the defect's forms and the hops between them, some of several atoms at once, from 4.5 Å into the Rh, where heights are negative, to 1.0 Å beyond the interface. The guest wasn't tried on the sites of the SiO2 or inside that, where it may lie lower. An optimiser of ours then relaxed on r²SCAN's forces the forms that might be lowest, and the forms and saddles of the lowest routes, aiming at 0.03 eV/Å, on 6 k-points and with a Gaussian smearing of 0.25 eV. Those runs had no spin. It passed by those of the host's hops that the potential, corrected by the case's DFT results, put about 0.3 eV or more under their route's top. Hops in which atoms pass from site to site in a ring round the cell were left out. Each relaxed hop was traced from end to end, in steps that move no atom by more than about 1 Å, so a short one may have no points but its ends and its top. No frequencies were calculated. Each energy is a single point on 28 k-points, with a search for lower electronic states, extrapolated from a smearing of 0.15 eV. There the program solves a few k-points and interpolates to the rest, and the search's trials take a coarser mesh. The other methods are such single points on r²SCAN's deciding structures, on 28 k-points, scaled to their own volume of Rh: PBEsol (510 eV, lengths × 0.9943) and RPBE (510 eV, lengths × 1.0142). Lengths, charges and moments are r²SCAN's. A route is a chain of hops that carries As on without end, at least partly along the named direction, and its migration barrier is its highest point over that defect's lowest form. A guest and its vacancy or extra atom travel together, within about half the cell's width, so routes on which they part are left out. Each activation energy counts from the lowest state in its own cell, so where the interface binds the mover it can have a higher one than the crystal and still carry more. An activation energy adds the cost of forming that defect from the lowest state of As in the same cell, with the host's atoms taken from or given to the perfect crystal.", "known_errors": "In random cases without a gap, a second search, twice as hard and on another potential, changed the easiest direction's value by 0.03 eV on average (2% of the mean value), and by over 0.1 eV in 4 of 32, and the other direction's by 0.02 eV on average (1% of the mean value), and by over 0.1 eV in 3 of 32. In tests, mostly of metals' grain boundaries, a new search in a cell of about twice the area changed the easiest direction's value by 0.15 eV on average (8% of the mean value), and by over 0.1 eV in 7 of 12, and the other direction's by 0.13 eV on average (6% of the mean value), and by over 0.1 eV in 3 of 11. One ordered boundary or interface at 0 K isn't a real one, which is more disordered and has many routes.", "lab_check": "This sort missed its lab check, of activation energies along wires' interfaces. Differences between liners or caps were off by 0.39 eV, or 128% of their measured size. Real liners and caps are often amorphous, and ours are crystals.", "clean_interface": {"method": "r²SCAN", "surface_cells_of_wire_and_partner": [13, 4], "angle_between_their_shortest_lattice_vectors_deg": 13.9, "wire_strain_percent": 0, "partner_principal_strains_percent": [-1.5, -1.5], "wire_thickness_A": 14.8, "partner_thickness_A": 11.1, "wire_atoms_in_a_full_layer": 13, "wire_atoms_added_at_the_interface": 1, "wires_outer_layers": [{"atoms": 1, "spacing_from_the_partners_first_layer_A": -0.61}, {"atoms": 13, "spacing_from_the_partners_first_layer_A": 1.71}], "pairs_across_the_interface": {"Rh-O": {"shortest_A": 1.97, "within_2.5_A": {"pairs_per_nm2": 20.9, "mean_A": 2.13}}, "Rh-Si": {"shortest_A": 2.73, "within_3.04_A": {"pairs_per_nm2": 3.7, "mean_A": 2.9}}}, "work_of_parting_one_layer_within_the_wire_J_m2": 4.72, "found_by": "learned potentials' searches over translations and the number of the wire's atoms, with the lowest forms relaxed in r²SCAN. The orientation and termination were chosen, and the interface was kept sharp."}, "in_the_perfect_crystal": [{"defect": "As on a site", "searched": {"PET-MAD": {"starts": 5, "forms": 1}, "r²SCAN": {"forms": 1}}, "forms": [{"form": "A", "As": {"neighbours_A": {"Rh": [2.69, 2.69, 2.69, 2.69, 2.69, 2.69, 2.69, 2.69, 2.69, 2.69, 2.69, 2.69]}, "next_atom_beyond_those_A": 3.8, "Voronoi_volume_A3": 13.8, "from_the_nearest_Rh_site_A": 0.0, "Bader_charge_e": 0.11}, "over_the_lowest_form_eV": {"r²SCAN": 0.0}}], "lowest_form_over_the_lowest_state_of_As_here_eV": {"r²SCAN": 0.0, "PBEsol": 0.0, "RPBE": 0.0}}, {"defect": "As in place of Rh, with one Rh vacancy", "searched": {"PET-MAD": {"starts": 20, "forms": 4, "paths": 8}, "r²SCAN": {"forms": 1, "paths": 2}}, "forms": [{"form": "A", "As": {"neighbours_A": {"Rh": [2.58, 2.58, 2.58, 2.59, 2.7, 2.7, 2.77, 2.77, 2.77, 2.77, 2.84]}, "next_atom_beyond_those_A": 3.66, "Voronoi_volume_A3": 15.0, "from_the_nearest_Rh_site_A": 0.17, "Bader_charge_e": 0.11}, "emptiest_Rh_site_before_it_was_emptied": {"neighbours_A": {"Rh": [2.69, 2.69, 2.69, 2.69, 2.69, 2.69, 2.69, 2.69, 2.69, 2.69, 2.69, 2.69]}, "next_atom_beyond_those_A": 3.8, "Voronoi_volume_A3": 13.7}, "nearest_atom_to_that_site_now_A": 2.52, "As_to_that_A": 2.52, "over_the_lowest_form_eV": {"r²SCAN": 0.0}}], "lowest_form_over_the_lowest_state_of_As_here_eV": {"r²SCAN": 1.42, "PBEsol": 1.65, "RPBE": 1.34}, "main_hops": [{"hop": 1, "between_forms": ["A", "A"], "atoms_that_move_A": [["As", 2.35]], "As_at_the_top": {"neighbours_A": {"Rh": [2.36, 2.36, 2.36, 2.36]}, "next_atom_beyond_those_A": 2.97, "Voronoi_volume_A3": 16.8, "Bader_charge_e": 0.3}, "top_over_its_two_ends_eV": {"r²SCAN": [0.31, 0.31]}, "top_over_the_lowest_form_eV": {"r²SCAN": 0.31}}, {"hop": 2, "between_forms": ["A", "A"], "atoms_that_move_A": [["Rh", 2.62]], "Rh_at_the_top": {"neighbours_A": {"As": [2.33], "Rh": [2.47, 2.49, 2.67, 2.74, 2.74]}, "next_atom_beyond_those_A": 3.2, "Voronoi_volume_A3": 17.4, "Bader_charge_e": 0.01}, "top_over_its_two_ends_eV": {"r²SCAN": [1.32, 1.32]}, "top_over_the_lowest_form_eV": {"r²SCAN": 1.32}}], "lowest_route_in_any_direction": {"hops_in_a_repeat": 4, "repeat_A": 2.69, "highest_hop": 2, "migration_barrier_eV": {"r²SCAN": 1.32, "PBEsol": 1.47, "RPBE": 1.21}}}, {"defect": "As as an interstitial, or on a site beside an interstitial Rh atom", "not_calculated": "The learned potential put this defect's forms, and any routes that it found, over 1 eV above another's."}], "at_the_interface": [{"defect": "As on a site", "searched": {"PET-MAD": {"starts": 42, "forms": 26}, "r²SCAN": {"forms": 3}}, "forms": [{"form": "A", "As": {"height_A": -1.12, "neighbours_A": {"Rh": [2.5, 2.5, 2.59, 2.59, 2.6, 2.69, 2.77, 2.81, 2.82]}, "next_atom_beyond_those_A": 3.19, "Voronoi_volume_A3": 16.0, "from_the_nearest_Rh_site_A": 0.25, "Bader_charge_e": 0.14}, "host_atoms_well_off_their_sites": 1, "over_the_lowest_form_eV": {"r²SCAN": 0.0}}], "lowest_form_over_the_lowest_state_of_As_here_eV": {"r²SCAN": 0.0, "PBEsol": 0.0, "RPBE": 0.06}}, {"defect": "As in place of Rh, with one Rh vacancy", "searched": {"PET-MAD": {"starts": 292, "forms": 319, "paths": 412}, "r²SCAN": {"forms": 30, "paths": 19, "further_tops_looked_at": 26}}, "forms": [{"form": "A", "As": {"height_A": -1.13, "neighbours_A": {"Rh": [2.46, 2.5, 2.52, 2.59, 2.72, 2.73, 2.81, 2.81]}, "next_atom_beyond_those_A": 3.12, "Voronoi_volume_A3": 17.3, "from_the_nearest_Rh_site_A": 0.27, "Bader_charge_e": 0.15}, "emptiest_Rh_site_before_it_was_emptied": {"height_A": -1.03, "neighbours_A": {"O": [2.17, 2.79], "Rh": [2.56, 2.61, 2.63, 2.64, 2.65, 2.68, 2.69, 2.71, 2.79], "Si": [3.04]}, "next_atom_beyond_those_A": 3.39, "Voronoi_volume_A3": 13.6}, "nearest_atom_to_that_site_now_A": 2.39, "As_to_that_A": 2.54, "host_atoms_well_off_their_sites": 1, "over_the_lowest_form_eV": {"r²SCAN": 0.0}}, {"form": "B", "As": {"height_A": -1.1, "neighbours_A": {"Rh": [2.51, 2.53, 2.56, 2.63, 2.71, 2.71, 2.73, 2.83], "O": [2.96, 3.08]}, "next_atom_beyond_those_A": 3.54, "Voronoi_volume_A3": 16.8, "from_the_nearest_Rh_site_A": 0.27, "Bader_charge_e": 0.18}, "emptiest_Rh_site_before_it_was_emptied": {"height_A": -0.89, "neighbours_A": {"O": [2.19, 2.89], "Rh": [2.62, 2.62, 2.63, 2.66, 2.68, 2.73, 2.73, 2.77, 2.77], "Si": [2.95]}, "next_atom_beyond_those_A": 3.57, "Voronoi_volume_A3": 13.7}, "nearest_atom_to_that_site_now_A": 1.9, "As_to_that_A": 2.44, "host_atoms_well_off_their_sites": 1, "over_the_lowest_form_eV": {"r²SCAN": 0.92}}, {"form": "C", "As": {"height_A": -1.15, "neighbours_A": {"Rh": [2.39, 2.43, 2.48, 2.57, 2.58, 2.7, 2.88], "O": [2.79]}, "next_atom_beyond_those_A": 3.06, "Voronoi_volume_A3": 16.0, "from_the_nearest_Rh_site_A": 0.34, "Bader_charge_e": 0.26}, "emptiest_Rh_site_before_it_was_emptied": {"height_A": -0.92, "neighbours_A": {"O": [2.01]}, "next_atom_beyond_those_A": 2.61, "Voronoi_volume_A3": 13.8}, "nearest_atom_to_that_site_now_A": 1.92, "As_to_that_A": 2.51, "over_the_lowest_form_eV": {"r²SCAN": 1.31}}, {"form": "D", "As": {"height_A": -1.22, "neighbours_A": {"Rh": [2.43, 2.49, 2.54, 2.55, 2.56, 2.59, 2.72, 2.81], "O": [2.84, 2.9]}, "next_atom_beyond_those_A": 3.34, "Voronoi_volume_A3": 14.9, "from_the_nearest_Rh_site_A": 0.26, "Bader_charge_e": 0.24}, "emptiest_Rh_site_before_it_was_emptied": {"height_A": -0.73, "neighbours_A": {"O": [2.08, 2.11]}, "next_atom_beyond_those_A": 2.65, "Voronoi_volume_A3": 13.0}, "nearest_atom_to_that_site_now_A": 1.95, "As_to_that_A": 2.67, "host_atoms_well_off_their_sites": 1, "over_the_lowest_form_eV": {"r²SCAN": 1.38}}, {"form": "E", "As": {"height_A": -1.15, "neighbours_A": {"O": [2.43, 2.72], "Rh": [2.48, 2.53, 2.57, 2.6, 2.65, 2.66, 2.68, 2.8]}, "next_atom_beyond_those_A": 3.52, "Voronoi_volume_A3": 14.1, "from_the_nearest_Rh_site_A": 0.43, "Bader_charge_e": 0.36}, "emptiest_Rh_site_before_it_was_emptied": {"height_A": -1.03, "neighbours_A": {"O": [2.17, 2.79], "Rh": [2.56, 2.61, 2.63, 2.64, 2.65, 2.68, 2.69, 2.71, 2.79], "Si": [3.04]}, "next_atom_beyond_those_A": 3.39, "Voronoi_volume_A3": 13.6}, "nearest_atom_to_that_site_now_A": 2.42, "As_to_that_A": 2.85, "host_atoms_well_off_their_sites": 1, "over_the_lowest_form_eV": {"r²SCAN": 1.48}}], "lowest_form_over_the_lowest_state_of_As_here_eV": {"r²SCAN": 0.09, "PBEsol": 0.15, "RPBE": 0.0}, "main_hops": [{"hop": 1, "between_forms": ["E", "D"], "atoms_that_move_A": [["As", 2.7]], "As_at_the_top": {"height_A": -0.79, "neighbours_A": {"O": [1.88]}, "next_atom_beyond_those_A": 2.32, "Voronoi_volume_A3": 15.7, "Bader_charge_e": 0.75}, "top_over_its_two_ends_eV": {"r²SCAN": [0.49, 0.59]}, "top_over_the_lowest_form_eV": {"r²SCAN": 1.97}}, {"hop": 2, "between_forms": ["B", "C"], "atoms_that_move_A": [["Rh", 2.48], ["O", 0.93]], "Rh_at_the_top": {"height_A": -0.55, "neighbours_A": {"O": [2.21, 2.39], "As": [2.3]}, "next_atom_beyond_those_A": 2.69, "Voronoi_volume_A3": 16.5, "Bader_charge_e": 0.41, "moment_muB": 0.79}, "top_over_its_two_ends_eV": {"r²SCAN": [1.17, 0.78]}, "top_over_the_lowest_form_eV": {"r²SCAN": 2.09}}, {"hop": 3, "between_forms": ["one that isn't listed", "one that isn't listed"], "atoms_that_move_A": [["Rh", 2.54]], "Rh_at_the_top": {"height_A": -0.87, "neighbours_A": {"O": [2.03], "As": [2.28]}, "next_atom_beyond_those_A": 2.6, "Voronoi_volume_A3": 17.5, "Bader_charge_e": 0.27}, "top_over_the_lowest_form_eV": {"r²SCAN": 2.1}}, {"hop": 4, "between_forms": ["one that isn't listed", "one that isn't listed"], "atoms_that_move_A": [["Rh", 2.5]], "Rh_at_the_top": {"height_A": -0.67, "neighbours_A": {"O": [2.08, 2.13]}, "next_atom_beyond_those_A": 2.39, "Voronoi_volume_A3": 16.1, "Bader_charge_e": 0.5}, "top_over_the_lowest_form_eV": {"r²SCAN": 2.1}}], "lowest_route_along_[-101]": {"hops_in_a_repeat": 25, "repeat_A": {"[-101]": 6.72, "[1-21]": 6.98}, "highest_hop": 4, "migration_barrier_eV": {"r²SCAN": 2.1, "PBEsol": 2.31, "RPBE": 1.95}}, "lowest_route_along_[1-21]": {"hops_in_a_repeat": 25, "repeat_A": {"[-101]": 6.72, "[1-21]": 6.98}, "highest_hop": 4, "migration_barrier_eV": {"r²SCAN": 2.1, "PBEsol": 2.31, "RPBE": 1.95}}}, {"defect": "As as an interstitial, or on a site beside an interstitial Rh atom", "searched": {"PET-MAD": {"starts": 329, "forms": 176, "paths": 698}, "r²SCAN": {"forms": 22, "paths": 13, "further_tops_looked_at": 14}}, "forms": [{"form": "A", "As": {"height_A": -1.16, "neighbours_A": {"Rh": [2.3, 2.43, 2.47, 2.47, 2.64, 2.66, 2.69, 2.8, 2.89]}, "next_atom_beyond_those_A": 3.02, "Voronoi_volume_A3": 13.8, "from_the_nearest_Rh_site_A": 0.43, "Bader_charge_e": 0.21}, "Rh_atom_farthest_off_a_site": {"height_A": 0.58, "neighbours_A": {"O": [2.11, 2.15, 2.47], "As": [2.3], "Rh": [2.36]}, "next_atom_beyond_those_A": 2.68, "Voronoi_volume_A3": 12.7, "from_the_nearest_Rh_site_A": 1.9}, "As_to_that_A": 2.3, "host_atoms_well_off_their_sites": 2, "over_the_lowest_form_eV": {"r²SCAN": 0.0}}, {"form": "B", "As": {"height_A": -1.27, "neighbours_A": {"Rh": [2.25, 2.42, 2.43, 2.49, 2.5, 2.61, 2.61, 2.74]}, "next_atom_beyond_those_A": 2.96, "Voronoi_volume_A3": 13.0, "from_the_nearest_Rh_site_A": 0.43, "Bader_charge_e": 0.28}, "Rh_atom_farthest_off_a_site": {"height_A": 0.56, "neighbours_A": {"O": [2.1, 2.13, 2.52], "As": [2.25], "Rh": [2.44]}, "next_atom_beyond_those_A": 2.7, "Voronoi_volume_A3": 12.9, "from_the_nearest_Rh_site_A": 1.83}, "As_to_that_A": 2.25, "host_atoms_well_off_their_sites": 2, "over_the_lowest_form_eV": {"r²SCAN": 0.06}}, {"form": "C", "As": {"height_A": -1.28, "neighbours_A": {"Rh": [2.25, 2.42, 2.44, 2.5, 2.51, 2.59, 2.59, 2.69]}, "next_atom_beyond_those_A": 2.97, "Voronoi_volume_A3": 13.0, "from_the_nearest_Rh_site_A": 0.45, "Bader_charge_e": 0.29}, "Rh_atom_farthest_off_a_site": {"height_A": 0.54, "neighbours_A": {"O": [2.08, 2.1, 2.59], "As": [2.25], "Rh": [2.42]}, "next_atom_beyond_those_A": 2.71, "Voronoi_volume_A3": 12.9, "from_the_nearest_Rh_site_A": 1.81}, "As_to_that_A": 2.25, "host_atoms_well_off_their_sites": 2, "over_the_lowest_form_eV": {"r²SCAN": 0.09}}, {"form": "D", "As": {"height_A": -1.16, "neighbours_A": {"Rh": [2.27, 2.4, 2.43, 2.46, 2.57, 2.62, 2.79, 2.83]}, "next_atom_beyond_those_A": 2.94, "Voronoi_volume_A3": 13.6, "from_the_nearest_Rh_site_A": 0.61, "Bader_charge_e": 0.27}, "Rh_atom_farthest_off_a_site": {"height_A": 0.54, "neighbours_A": {"O": [2.0, 2.03]}, "next_atom_beyond_those_A": 2.27, "Voronoi_volume_A3": 12.1, "from_the_nearest_Rh_site_A": 1.67}, "As_to_that_A": 2.27, "host_atoms_well_off_their_sites": 3, "over_the_lowest_form_eV": {"r²SCAN": 0.38}}, {"form": "E", "As": {"height_A": -1.16, "neighbours_A": {"Rh": [2.31, 2.43, 2.46, 2.48, 2.51, 2.57, 2.76, 2.87]}, "next_atom_beyond_those_A": 2.97, "Voronoi_volume_A3": 13.8, "from_the_nearest_Rh_site_A": 0.66, "Bader_charge_e": 0.24}, "Rh_atom_farthest_off_a_site": {"height_A": 0.56, "neighbours_A": {"O": [2.0, 2.03]}, "next_atom_beyond_those_A": 2.31, "Voronoi_volume_A3": 13.0, "from_the_nearest_Rh_site_A": 1.83}, "As_to_that_A": 2.31, "host_atoms_well_off_their_sites": 3, "over_the_lowest_form_eV": {"r²SCAN": 0.46}}], "lowest_form_over_the_lowest_state_of_As_here_eV": {"r²SCAN": 0.83, "PBEsol": 1.13, "RPBE": 1.2}, "main_hops": [{"hop": 1, "between_forms": ["one that isn't listed", "one that isn't listed"], "atoms_that_move_A": [["Rh", 2.32], ["O", 1.08]], "Rh_at_the_top": {"height_A": 0.48, "neighbours_A": {"O": [2.17, 2.21, 2.39], "As": [2.19], "Rh": [2.5, 2.68]}, "next_atom_beyond_those_A": 2.9, "Voronoi_volume_A3": 12.9, "Bader_charge_e": 0.4, "moment_muB": 0.73}, "top_over_the_lowest_form_eV": {"r²SCAN": 1.4}}, {"hop": 2, "between_forms": ["E", "D"], "atoms_that_move_A": [["As", 1.97], ["Rh", 1.81], ["Rh", 1.8], ["O", 0.82]], "As_at_the_top": {"height_A": -1.24, "neighbours_A": {"Rh": [2.28, 2.3, 2.32, 2.4, 2.54, 2.55, 2.75]}, "next_atom_beyond_those_A": 3.05, "Voronoi_volume_A3": 13.6, "Bader_charge_e": 0.34}, "top_over_its_two_ends_eV": {"r²SCAN": [0.96, 1.05]}, "top_over_the_lowest_form_eV": {"r²SCAN": 1.43}}], "lowest_route_along_[-101]": {"hops_in_a_repeat": 16, "repeat_A": {"[-101]": 2.69, "[1-21]": 9.31}, "highest_hop": 2, "migration_barrier_eV": {"r²SCAN": 1.43, "PBEsol": 1.63, "RPBE": 1.2}}, "lowest_route_along_[1-21]": {"hops_in_a_repeat": 16, "repeat_A": {"[-101]": 2.69, "[1-21]": 9.31}, "highest_hop": 2, "migration_barrier_eV": {"r²SCAN": 1.43, "PBEsol": 1.63, "RPBE": 1.2}}}], "result": {"in the perfect crystal": {"carried_in_r²SCAN_by": "As in place of Rh, with one Rh vacancy", "activation_energy_eV": {"r²SCAN": 2.74, "PBEsol": 3.12, "RPBE": 2.55}}, "along [-101]": {"carried_in_r²SCAN_by": "As in place of Rh, with one Rh vacancy", "activation_energy_eV": {"r²SCAN": 2.2, "PBEsol": 2.46, "RPBE": 1.95}}, "along [1-21]": {"carried_in_r²SCAN_by": "As in place of Rh, with one Rh vacancy", "activation_energy_eV": {"r²SCAN": 2.2, "PBEsol": 2.46, "RPBE": 1.95}}, "segregation_energy_eV_negative_if_bound": {"r²SCAN": -1.27, "PBEsol": -1.29, "RPBE": -1.32}, "easiest_top_over_the_lowest_state_in_the_perfect_crystal_eV": {"r²SCAN": 0.93, "PBEsol": 1.16, "RPBE": 0.63}, "easiest_direction_less_the_perfect_crystal_eV": {"r²SCAN": -0.54, "PBEsol": -0.67, "RPBE": -0.6}, "agreement": "The methods agree on the sign. In r²SCAN, PBEsol and RPBE the activation energy is lower along the interface. They span 0.13 eV, or 19% of the largest.", "with_the_segregation_energy_counted": {"about": "That difference plus the segregation energy is the change in the activation energy of the flux of As, while it's dilute and in equilibrium with the perfect crystal. A strongly bound one soon fills its sites, and then gains less.", "easiest_direction_less_the_perfect_crystal_eV": {"r²SCAN": -1.81, "PBEsol": -1.96, "RPBE": -1.92}, "agreement": "The methods agree on the sign. In r²SCAN, PBEsol and RPBE that flux has a lower activation energy along the interface. They span 0.15 eV, or 8% of the largest."}, "log10_rates": {"about": "The common logarithm of (kT/h) exp(−E/kT), per second, with that activation energy as E. The prefactor is assumed, and entropies and correlation are left out, so it may be off by a few powers of ten.", "at_100_C": {"easiest direction": {"r²SCAN": -16.8, "PBEsol": -20.3, "RPBE": -13.4, "spread": 6.9}, "perfect crystal": {"r²SCAN": -24.1, "PBEsol": -29.2, "RPBE": -21.5, "spread": 7.7}}, "at_400_C": {"easiest direction": {"r²SCAN": -3.3, "PBEsol": -5.3, "RPBE": -1.5, "spread": 3.8}, "perfect crystal": {"r²SCAN": -7.4, "PBEsol": -10.2, "RPBE": -5.9, "spread": 4.3}}}}, "structures": {"of": "As in place of Rh, with one Rh vacancy, at the interface, relaxed in r²SCAN", "cell_A": [[9.4058, 2.3273, 0.0], [-6.7184, 6.982, 0.0], [1.2485, 0.1723, 25.9086]], "interface_at_z_A": 12.95, "symbols": "Si Si Si Si O O O O O O O O Rh Rh Rh Rh Rh Rh Rh Rh Rh Rh Rh Rh Rh O O O O O O O O Si Si Si Si O O O O O O O O Si Si Si Si O O O O O O O O Si Si Si Si O O O O O O O O Si Si Si Si O O O O O O O O Rh Rh Rh Rh Rh Rh Rh Rh Rh Rh Rh Rh Rh Rh Rh Rh Rh Rh Rh Rh Rh Rh Rh Rh Rh Rh Rh Rh Rh Rh Rh Rh Rh Rh Rh Rh Rh Rh Rh Rh Rh Rh Rh Rh Rh Rh Rh Rh Rh Rh Rh Rh Rh Rh Rh Rh Rh Rh Rh Rh Rh Rh Rh Rh Rh Rh Rh Rh Rh Rh Rh Rh Rh Rh Rh Rh Rh As", "lowest_form_A": [[6.76, 2.8, 22.11], [3.54, 5.82, 22.06], [2.09, 1.31, 22.21], [-1.37, 5.14, 22.06], [6.55, 1.61, 23.21], [3.37, 4.38, 22.75], [-4.51, 6.91, 23.08], [-1.42, 3.8, 22.94], [-1.53, 6.42, 23.09], [1.36, 2.38, 23.24], [3.61, 6.9, 23.31], [6.4, 4.16, 22.87], [-2.98, 6.44, 24.56], [2.43, 1.87, 24.94], [1.06, 4.14, 24.84], [-0.33, 6.39, 24.82], [5.12, 1.81, 24.82], [3.71, 4.15, 24.73], [2.33, 6.46, 24.86], [1.05, 8.77, 24.84], [6.4, 4.16, 24.82], [5.03, 6.44, 24.83], [3.72, 8.83, 24.82], [-0.25, 1.8, 24.83], [-1.66, 4.07, 24.86], [5.35, 1.39, 13.77], [1.2, 4.03, 13.79], [9.37, 1.75, 14.03], [5.44, 5.98, 13.62], [0.46, 6.54, 14.13], [3.98, 3.54, 13.55], [-3.64, 6.22, 14.22], [7.93, 4.05, 13.99], [1.22, 5.28, 14.84], [4.49, 2.47, 14.65], [-3.59, 4.68, 14.81], [8.87, 3.06, 14.85], [5.49, 3.18, 15.71], [2.69, 5.77, 15.29], [0.73, 1.58, 15.43], [-1.98, 4.68, 15.3], [0.44, 4.85, 16.19], [3.33, 1.72, 15.5], [5.03, 6.55, 16.13], [8.04, 2.53, 16.14], [6.57, 2.59, 16.76], [3.55, 6.1, 16.61], [2.0, 1.5, 16.4], [-1.06, 4.6, 16.7], [-0.6, 8.07, 17.18], [3.57, 4.78, 17.53], [-4.76, 7.08, 17.22], [-1.27, 3.14, 17.32], [-1.48, 5.74, 17.76], [1.98, 2.67, 17.52], [3.02, 7.33, 17.51], [6.58, 3.51, 18.08], [-0.96, 7.13, 18.43], [2.64, 3.81, 18.44], [3.77, 8.54, 18.28], [7.3, 4.86, 18.57], [-2.14, 7.8, 19.31], [1.44, 4.61, 19.15], [9.31, 2.39, 19.0], [6.19, 5.93, 18.98], [0.33, 6.92, 19.38], [3.59, 3.22, 19.58], [4.75, 8.01, 19.45], [-1.1, 2.29, 19.81], [1.06, 5.75, 20.23], [4.38, 2.05, 20.35], [5.68, 6.9, 20.16], [9.11, 3.31, 20.32], [5.82, 2.58, 20.82], [2.36, 6.27, 21.03], [1.17, 1.3, 20.88], [-2.5, 5.28, 20.91], [0.06, 5.18, 21.34], [3.57, 1.62, 21.68], [4.89, 6.0, 21.22], [8.28, 2.65, 21.54], [-2.91, 5.53, 1.05], [2.51, 0.88, 1.05], [1.16, 3.21, 1.11], [-0.21, 5.52, 1.03], [-1.54, 7.84, 1.12], [3.83, 3.2, 1.04], [2.49, 5.52, 1.12], [1.16, 7.87, 1.05], [6.53, 3.22, 1.04], [5.15, 5.53, 1.05], [3.85, 7.86, 1.06], [-0.19, 0.86, 1.11], [-1.55, 3.21, 1.11], [-1.54, 4.73, 3.28], [-2.86, 7.07, 3.29], [2.5, 2.41, 3.26], [1.15, 4.75, 3.28], [-0.19, 7.06, 3.26], [5.19, 2.41, 3.28], [3.84, 4.74, 3.26], [2.5, 7.06, 3.29], [7.87, 2.41, 3.25], [6.53, 4.74, 3.28], [-4.22, 4.75, 3.24], [-5.56, 7.07, 3.26], [-0.19, 2.41, 3.28], [-0.17, 3.97, 5.47], [-1.52, 6.3, 5.47], [3.85, 1.64, 5.48], [2.51, 3.97, 5.46], [1.17, 6.3, 5.47], [6.54, 1.64, 5.47], [5.19, 3.97, 5.46], [3.85, 6.3, 5.47], [2.51, 8.63, 5.47], [7.88, 3.96, 5.47], [-2.87, 3.98, 5.47], [-4.21, 6.3, 5.47], [1.17, 1.64, 5.47], [1.17, 3.21, 7.68], [-0.16, 5.54, 7.64], [-1.52, 7.86, 7.69], [3.87, 3.21, 7.66], [2.51, 5.52, 7.71], [1.18, 7.86, 7.67], [6.56, 3.2, 7.67], [5.21, 5.53, 7.65], [3.86, 7.84, 7.66], [-0.16, 0.87, 7.66], [-1.51, 3.2, 7.64], [-2.86, 5.52, 7.67], [2.51, 0.88, 7.68], [2.55, 2.43, 9.88], [1.2, 4.76, 9.9], [-0.18, 7.08, 9.82], [5.18, 2.42, 9.86], [3.85, 4.74, 9.87], [2.53, 7.07, 9.94], [7.88, 2.39, 9.92], [6.55, 4.72, 9.85], [5.21, 7.09, 9.83], [-5.53, 7.04, 9.87], [-0.18, 2.4, 9.85], [-1.48, 4.69, 9.85], [-2.86, 7.1, 9.87], [2.52, 4.02, 12.16], [1.12, 6.4, 12.08], [6.43, 1.65, 12.01], [5.24, 3.96, 11.94], [3.91, 6.38, 12.04], [2.5, 8.65, 12.08], [7.9, 3.98, 12.03], [-2.82, 3.98, 11.94], [-4.19, 6.4, 12.11], [-0.13, 4.01, 12.04], [-1.53, 6.24, 11.88], [-1.57, 6.5, 14.31], [1.29, 1.6, 11.83]], "top_of_the_easiest_route_A": [[6.76, 2.8, 22.11], [3.54, 5.82, 22.06], [2.09, 1.31, 22.21], [-1.37, 5.14, 22.06], [6.55, 1.61, 23.21], [3.37, 4.38, 22.75], [-4.51, 6.91, 23.08], [-1.42, 3.8, 22.94], [-1.53, 6.42, 23.09], [1.36, 2.38, 23.24], [3.61, 6.9, 23.31], [6.4, 4.16, 22.87], [-2.98, 6.44, 24.56], [2.43, 1.87, 24.94], [1.06, 4.14, 24.84], [-0.33, 6.39, 24.82], [5.12, 1.81, 24.82], [3.71, 4.15, 24.73], [2.33, 6.46, 24.86], [1.05, 8.77, 24.84], [6.4, 4.16, 24.82], [5.03, 6.44, 24.83], [3.72, 8.83, 24.82], [-0.25, 1.8, 24.83], [-1.66, 4.07, 24.86], [5.47, 1.54, 14.04], [1.24, 4.03, 13.8], [9.42, 1.79, 14.0], [5.48, 5.99, 13.62], [0.5, 6.57, 14.08], [4.13, 3.58, 13.56], [-3.63, 6.25, 14.26], [7.92, 4.04, 13.94], [1.24, 5.31, 14.81], [4.49, 2.61, 14.82], [-3.57, 4.7, 14.8], [8.86, 3.06, 14.83], [5.44, 3.33, 15.9], [2.71, 5.78, 15.27], [0.69, 1.6, 15.45], [-1.95, 4.72, 15.27], [0.46, 4.9, 16.18], [3.28, 1.84, 15.55], [5.05, 6.56, 16.13], [8.0, 2.53, 16.09], [6.58, 2.63, 16.82], [3.56, 6.11, 16.6], [1.95, 1.55, 16.44], [-1.05, 4.64, 16.68], [-0.61, 8.12, 17.2], [3.54, 4.8, 17.54], [-4.76, 7.11, 17.23], [-1.25, 3.18, 17.3], [-1.48, 5.77, 17.76], [1.91, 2.7, 17.57], [3.03, 7.35, 17.48], [6.69, 3.51, 18.16], [-0.98, 7.16, 18.45], [2.62, 3.84, 18.45], [3.77, 8.55, 18.28], [7.36, 4.91, 18.59], [-2.17, 7.81, 19.32], [1.43, 4.65, 19.17], [9.31, 2.4, 19.0], [6.21, 5.94, 18.99], [0.32, 6.96, 19.4], [3.58, 3.24, 19.59], [4.75, 8.01, 19.44], [-1.03, 2.35, 19.82], [1.06, 5.79, 20.24], [4.37, 2.07, 20.36], [5.68, 6.9, 20.16], [9.12, 3.32, 20.32], [5.81, 2.59, 20.82], [2.36, 6.3, 21.04], [1.19, 1.29, 20.88], [-2.5, 5.29, 20.91], [0.06, 5.2, 21.34], [3.57, 1.63, 21.69], [4.89, 6.0, 21.21], [8.27, 2.67, 21.52], [-2.91, 5.52, 1.05], [2.51, 0.87, 1.05], [1.16, 3.21, 1.11], [-0.21, 5.51, 1.03], [-1.54, 7.84, 1.12], [3.83, 3.2, 1.04], [2.49, 5.52, 1.12], [1.16, 7.86, 1.05], [6.53, 3.21, 1.04], [5.15, 5.52, 1.05], [3.85, 7.86, 1.06], [-0.18, 0.85, 1.11], [-1.55, 3.2, 1.11], [-1.54, 4.72, 3.28], [-2.86, 7.05, 3.28], [2.5, 2.4, 3.26], [1.15, 4.73, 3.28], [-0.19, 7.05, 3.26], [5.2, 2.4, 3.28], [3.84, 4.72, 3.26], [2.5, 7.05, 3.29], [7.87, 2.4, 3.24], [6.54, 4.72, 3.26], [-4.22, 4.74, 3.24], [-5.56, 7.06, 3.26], [-0.19, 2.4, 3.27], [-0.19, 3.96, 5.48], [-1.52, 6.28, 5.46], [3.85, 1.63, 5.46], [2.51, 3.95, 5.46], [1.18, 6.28, 5.48], [6.54, 1.62, 5.46], [5.19, 3.95, 5.46], [3.85, 6.28, 5.47], [2.51, 8.61, 5.47], [7.88, 3.94, 5.46], [-2.88, 3.94, 5.45], [-4.22, 6.28, 5.46], [1.16, 1.62, 5.47], [1.16, 3.2, 7.64], [-0.16, 5.51, 7.64], [-1.51, 7.82, 7.65], [3.85, 3.19, 7.66], [2.52, 5.5, 7.71], [1.18, 7.84, 7.66], [6.55, 3.17, 7.66], [5.21, 5.5, 7.64], [3.86, 7.83, 7.69], [-0.17, 0.85, 7.68], [-1.51, 3.16, 7.68], [-2.85, 5.46, 7.62], [2.51, 0.85, 7.65], [2.52, 2.44, 9.81], [1.21, 4.75, 9.9], [-0.15, 7.07, 9.84], [5.22, 2.41, 9.78], [3.88, 4.72, 9.94], [2.53, 7.06, 9.94], [7.87, 2.38, 9.92], [6.54, 4.67, 9.89], [5.22, 7.03, 9.82], [-5.53, 7.04, 9.9], [-0.17, 2.39, 9.86], [-1.48, 4.69, 9.86], [-2.83, 7.01, 9.76], [2.54, 4.14, 12.18], [1.11, 6.44, 12.03], [5.56, 2.75, 12.29], [3.95, 6.31, 12.03], [2.56, 8.62, 12.06], [7.93, 3.96, 12.0], [-2.8, 3.97, 11.94], [-4.18, 6.28, 12.13], [1.21, 1.66, 12.0], [-0.12, 3.98, 12.04], [-1.51, 6.26, 11.91], [-1.54, 6.59, 14.33], [3.66, 1.43, 11.7]]}, "run_times": ["search for forms and paths on the learned potential PET-MAD, 29 runs (107 to 161 atoms): 2 to 1,388 s each on 8 vCPUs (AMD EPYC, Intel Xeon).", "search for forms and paths on the learned potential PET-MAD, 2 runs (159 to 161 atoms): 5,000 to 12,568 s each on 16 vCPUs (AMD EPYC, Intel Xeon).", "force constants on the learned potential PET-MAD, from which DFT's optimiser starts, 30 runs (159 to 161 atoms): 43 to 308 s each on 8 vCPUs (AMD EPYC, Intel Xeon).", "r²SCAN relaxations of forms, paths and saddles in the DFT code, 40 runs (159 to 161 atoms): 17 to 235 s each on one H100.", "r²SCAN single point, with a search for lower electronic states, in the DFT code, 22 runs (107 to 161 atoms): 41 to 84 s each on one H100.", "PBEsol stresses of the perfect crystal, for its lattice, in the DFT code (1 atoms): 6 s on 16 vCPUs (AMD EPYC).", "PBEsol single point, with a search for lower electronic states, in the DFT code, 13 runs (107 to 161 atoms): 22 to 35 s each on one H100.", "RPBE stresses of the perfect crystal, for its lattice, in the DFT code (1 atoms): 5 s on 16 vCPUs (AMD EPYC).", "RPBE single point, with a search for lower electronic states, in the DFT code, 12 runs (107 to 161 atoms): 24 to 42 s each on one H100.", "RPBE single point, with a search for lower electronic states, in the DFT code (160 atoms): 27 s on one H200.", "r²SCAN relaxations of forms, paths and saddles in the DFT code, 4 runs (107 to 108 atoms): 470 to 1,050 s each on 8 vCPUs (AMD EPYC 9755).", "r²SCAN single point, with a search for lower electronic states, in the DFT code (108 atoms): 37 s on one H200."]}